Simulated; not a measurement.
{"formula": "Sr2VF6", "space_group": "P2_1/c", "property": "magnetic ordering temperature, exchange couplings and magnons", "method": {"name": "r²SCAN+U (U = 1 eV on V) fit to collinear orders' energies, with a classical Monte Carlo", "program": "The DFT code and UppASD 6.0.2", "known_error": "On oxides and fluorides with a U it was mostly too low, and came within a quarter of the measured ordering temperature for 7 of 9 in our first test but only 1 of 11 in a second, where it gave 0.1 to 2 times the measured one, and it was far too high for a ferromagnetic iodide."}, "notes": ["These values belong to the calculated collinear order, which may well not be the real one, and another order would have others.", "The couplings are from the energies of collinear orders, with the relaxed crystal held. 18 runs were made, in cells of up to 36 atoms. The k-meshes have 18 to 36 points.", "The model leaves out anisotropy, which can hold a collinear order against a small gain.", "The Curie–Weiss temperature is much rougher than an ordering temperature, and can have the wrong sign where couplings compete.", "A coupling's neighbours are the number of such pairs that an atom of its first site has, on average.", "With the same couplings, quantum spins S would have mean-field and Curie–Weiss temperatures (S + 1)/S times as large as these classical ones.", "With a U the couplings and magnons may still be too strong. Classical spins order too low, which can hide that in the temperature.", "The remaining notes are on the crystal's structure and ground state.", "In our tests on five chlorides and bromides, the gap in r²SCAN with a U was up to 1.5 eV too narrow. We have tested no fluoride, whose gap may be several eV too narrow.", "r²SCAN+U can choose the wrong magnetic order, or give one to a crystal that really has none."], "caution": "Some of these results are doubtful; see the notes after them.", "structure": {"cell": {"a": 5.403, "b": 6.552, "c": 9.049, "beta": 122.24}, "sites": [["Sr", "4e", 0.2809, 0.1026, 0.7406], ["V", "2a", 0, 0, 0], ["F", "4e", 0.1264, 0.0501, 0.2533], ["F", "4e", 0.1995, 0.7137, 0.0645], ["F", "4e", 0.372, 0.1514, 0.0532]], "relaxed_in": "r²SCAN+U (U = 1 eV on V)", "starting_structure": "a calculated one from the Alexandria database"}, "values": {"curie_temperature_K": null, "mean_field_temperature_K": null, "curie_weiss_temperature_K": 0.12, "model_keeps_the_order": false, "magnon_bandwidth_meV": null, "mean_spins_with_what_they_induce_μB": {"V": 3.0}, "chief_couplings": [{"pair": "V–V", "distance_Å": 5.4, "neighbours": 2, "J_meV": -0.08}, {"pair": "V–V", "distance_Å": 5.59, "neighbours": 4, "J_meV": 0.02}, {"pair": "V–V", "distance_Å": 5.86, "neighbours": 4, "J_meV": 0.03}, {"pair": "V–V", "distance_Å": 6.55, "neighbours": 2, "J_meV": 0.0}, {"pair": "V–V", "distance_Å": 7.68, "neighbours": 2, "J_meV": 0.0}]}, "ground_state": {"method": "r²SCAN+U", "program": "dft", "energy_above_hull_meV_per_atom": 67, "magnetic_order": "ferromagnetic", "kind_of_order_is_decided_in_this_method": false}, "notes_on_the_results": {"notes": ["They are fitted to E = −Σ J e·e over pairs of unit vectors, so a positive J favours parallel spins. There are 7 couplings, out to 9.0 Å, which take in those of longer bonds. Of the couplings, 2 are too small to tell from none, and taken as none. The fit has no separate term for one bond within that reach, at 8.49 Å, so its coupling is either missing or taken in by others. The fit misses the energies by 0.00 meV per spin, where those energies span 0.26 meV per spin. One of the orders lies 0.08 meV per spin below the calculated order.", "All of one atom's couplings add up to: V +0.03 meV.", "Cooled in UppASD, the model ends in a spiral with a period of about 12 Å, 0.08 meV per spin below this order. That gain is 83.4% of the cooled state's energy. In that state the V–V pairs at 5.40 Å that are parallel in this order have a mean cosine of −0.87, and the V–V pairs at 5.59 Å that are parallel in this order have a mean cosine of −0.26.", "In a classical Monte Carlo (UppASD) the cooled state orders at 0.28 K, against 0.72 K in mean field. Since that state isn't the collinear order that was calculated, neither of its temperatures is given as a value.", "The remaining notes are on the crystal's structure and ground state.", "The magnetic order is undecided, since the lowest states are too close to rank with confidence.", "The gap depends on the order: in r²SCAN+U and on the same k-points, another state, with opposed spins and no net moment, has a gap that is 0.10 eV wider."]}, "run_times": {"this_property": ["r²SCAN+U single point, 17 runs (spin-polarised): from 7 s (18 atoms, 36 k-points) to 26 s (36 atoms, 3×3×3 k-mesh) on 16 vCPUs (AMD EPYC), summing to 4.1 min.", "r²SCAN+U single point (18 atoms, 36 k-points, spin-polarised): 22 s on 4 vCPUs (AMD EPYC).", "UppASD, classical Heisenberg Monte Carlo temperature scan with the model's ground state (2 spins and 14 couplings per cell, supercells of some thousands of spins): 23 s on 16 vCPUs (AMD EPYC).", "Together these used 73 vCPU-minutes."]}}